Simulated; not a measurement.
{"formula": "Na4Pa3UN8", "space_group": "R-3m", "property": "band gap", "method": {"name": "HSE06, without phonons or spin–orbit coupling", "program": "dft", "known_error": "We have no test on such magnets, and in our tests on four magnetic dioxides of actinides HSE06 missed the measured gap by 0.3 eV on average."}, "notes": ["Spin–orbit coupling, which is left out, splits a partly filled f shell, and may change this gap markedly.", "The remaining notes are on the crystal's structure and ground state.", "Few compounds of Pa have been made, so a missing competing phase is likelier than usual.", "A partly filled 5f shell has several states in r²SCAN, and a calculation can end in one that is up to 0.1 eV per atom above the lowest, with another gap and another ranking of the magnetic orders. In our tests against measurement, r²SCAN bound U₂N₃ too strongly, by 0.12 to 0.15 eV per atom, though it had UN's formation energy right.", "The ground state's moments on uranium are the spins alone, without the orbital moments that spin–orbit coupling brings. The real moments on uranium, and their order, may be quite different, or they may vanish.", "r²SCAN puts the filled 5f levels of uranium too high and the empty ones too low, so the real gap may be much wider than r²SCAN's.", "r²SCAN can choose the wrong magnetic order, or give one to a crystal that really has none."], "caution": "The crystal's structure or ground state is in some doubt; see the notes after the results.", "structure": {"cell": {"a": 7.12, "c": 16.874}, "sites": [["Na", "3a", 0, 0, 0], ["Na", "9e", 0.5, 0, 0], ["Pa", "9d", 0.5, 0, 0.5], ["U", "3b", 0, 0, 0.5], ["N", "6c", 0, 0, 0.2275], ["N", "18h", 0.1651, 0.8349, 0.5613]], "relaxed_in": "r²SCAN", "starting_structure": "a calculated one from the Alexandria database"}, "values": {"band_gap_eV": 3.13, "gap_type": null, "least_direct_gap_eV": null, "band_gap_with_spin_orbit_eV": null}, "ground_state": {"method": "r²SCAN", "program": "dft", "energy_above_hull_meV_per_atom": 0, "band_gap_eV": 1.22, "band_gap_with_spin_orbit_eV": 1.01, "magnetic_order": "antiferromagnetic", "kind_of_order_is_decided_in_this_method": false}, "notes_on_the_results": {"notes": ["Whether the gap is direct is left open, since the calculated cell, of 32 atoms, is nearly 8 copies of a smaller one, whose bands it folds together.", "HSE06 with spin–orbit coupling isn't set up here for magnets. The change that the coupling makes in r²SCAN would leave a gap of 2.91 eV, but what it does to this partly filled shell there needn't hold in HSE06.", "The remaining notes are on the crystal's structure and ground state.", "The magnetic order is undecided, since the lowest states are too close to rank with confidence."]}, "run_times": {"this_property": ["HSE06 single point with band energies, 2 runs (32 atoms, 18 k-points, bands at 7 k-points, spin-polarised): 9.0 to 9.6 min each on 16 vCPUs (AMD EPYC).", "PBEsol+U single point, 2 runs (32 atoms, 9 k-points, spin-polarised): 20 to 24 s each on 4 vCPUs (AMD EPYC).", "PBEsol+U search for the lowest filling of the orbitals (32 atoms, 9 k-points, spin-polarised, light settings): 45 s on 4 vCPUs (AMD EPYC).", "Together these used 5.1 vCPU-hours."]}}